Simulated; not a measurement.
{"material": "amorphous GeO₂", "defect": "electrons trapped by the film itself, singly and as a closed-shell pair", "method": "These results are calculated by density functional theory, in the hybrid HSE06 unless a key names another functional. The film is modelled by 6 periodic cells, with no surface, which were chosen from 11 for a low energy and a wide gap. First the learned potential PET-MAD-S 1.6 quenched them from the melt at about 60 K/ps, with springs to keep hot anions from pairing. r²SCAN then aged each by keeping whichever of over 100 local disturbances lowered it, and r²SCAN+rVV10 relaxed it to zero stress. Plain r²SCAN then relaxed its atoms once more. Each site is one cell, with the deepest trap that was found in it at each charge. A pair can lie elsewhere than a single carrier, or switch several bonds, so U needn't be one trap's. Our plane-wave PAW DFT code relaxed each charge at fixed volume and spin, first in r²SCAN (500 eV) from distorted starts and from the neighbouring charges' structures, and then in HSE06 (450 eV) from the best of those, at the k-point (¼, ¼, ¼), with Γ too for the band edges. Spin–orbit coupling and zero-point motion are left out. Charged cells have Kumagai and Oba's correction, and vertical levels that of Gake et al., both in our own code, with the film's dielectric constants from perturbation theory in r²SCAN, at Γ in one to three of its cells.", "known_error": "In our tests, mostly on vacancies, H and main-group guests in oxides and nitrides, a site's thermodynamic level in HSE06 moved by 0.05 eV in VASP at the same structures (root mean square), by 0.2 in a cell four times as large, and by 0.2 with 60% more starts, which moved a mean of six sites by 0.1. Most hardly moved, and a few by 1 eV or more. Those starts moved HSE06's vertical levels by 0.4 eV, and formation energies in both HSE06 and r²SCAN by 0.2, apart from two sites in Si₃N₄. Where we compared them, HSE06's gaps of such cells lay from about 1.5 eV under measured ones (SiO₂ and AlN) to about 1 over (Nb₂O₅), so whether a level near an edge is in a real film's gap isn't settled.", "check_against_measurements": "In HSE06, eleven vertical levels in amorphous oxides were 0.9 eV from measured absorption, photoemission and detrapping energies (root mean square), which misses our bar of 0.6, though an absorption also has the attraction that these leave out. The error in a change was 1.2 eV, against 2.1 for predicting none. HSE06's thermodynamic levels in two silicate glasses failed against redox potentials in melts: under 80% of pairs were in order, and changes were worse than predicting none. A melt compensates each charge and these cells don't, and the errors follow the defect's charge, by about 1 eV for each unit.", "definitions": "A level is the Fermi level at which two relaxed charges are equal in energy, whatever barrier lies between them. A vertical level keeps the atoms of its first charge, and has no attraction between electron and hole. Each method's edges are its own highest filled and lowest empty levels of the same cell with nothing added. They can be tail states, and they and the film's own traps can lie on the miscoordinated atoms that a fast quench leaves. U is the level at which a charge gains an electron less that at which it loses one. A carrier counts as spread if under about half of it lies in a sphere of 15 atoms' volume. So small a cell can't hold a shallow, hydrogen-like state. A state with no unpaired electron is spin-restricted. Each method has its own state of each charge, which is the lowest that it found, except that one with a spread carrier has to be 0.7 eV lower to count. Charges that weren't tried can be lower, as the film itself can trap further carriers. A bond is any contact within 0.45 Å of the covalent radii's sum that no third atom bridges at over 80°. An atom's spin or share is that in its Voronoi cell.", "charges_tried": ["0", "−1", "−2"], "site": "5 of 6", "the_host_cells_atoms_by_number_of_bonds_in_r2scan": {"Ge": {"4": 36}, "O": {"2": 72}}, "structure_before_relaxing_made_from_the_r2scan_host": {"lattice_angstrom": [[12.326, -0.205, -0.277], [-0.206, 11.805, -0.128], [-0.279, -0.127, 11.4]], "positions_angstrom": {"Ge1": [4.34, 6.1, 3.84], "Ge2": [3.3, 0.14, 9.24], "Ge3": [2.19, 4.35, 8.9], "Ge4": [5.08, 2.06, 2.57], "Ge5": [4.16, 5.97, 7.0], "Ge6": [8.89, 7.92, 3.61], "Ge7": [11.45, 9.47, 8.55], "Ge8": [5.05, 1.23, 6.77], "Ge9": [4.36, 2.43, 10.8], "Ge10": [7.1, 5.72, 4.65], "Ge11": [1.97, 9.57, 7.82], "Ge12": [6.59, 3.94, 7.17], "Ge13": [1.63, 4.59, 3.51], "Ge14": [11.07, 9.94, 3.8], "Ge15": [8.91, 7.89, 9.43], "Ge16": [0.25, 2.47, 1.56], "Ge17": [8.96, 4.91, 8.85], "Ge18": [4.72, 11.15, 3.91], "Ge19": [4.97, 8.71, 7.75], "Ge20": [1.49, 6.27, 11.2], "Ge21": [6.52, 8.93, 5.05], "Ge22": [4.21, 7.78, 1.2], "Ge23": [-0.07, 11.8, -0.16], "Ge24": [9.91, 2.14, 8.42], "Ge25": [1.78, 11.07, 4.94], "Ge26": [0.57, 1.84, 8.25], "Ge27": [-0.16, 6.57, 2.27], "Ge28": [1.33, 9.04, 0.97], "Ge29": [6.85, 10.15, 9.62], "Ge30": [10.08, 4.5, 0.68], "Ge31": [7.22, 1.48, 10.13], "Ge32": [10.77, -0.15, 6.56], "Ge33": [2.85, 2.35, 4.96], "Ge34": [10.52, 0.23, 1.87], "Ge35": [8.05, 2.21, 1.78], "Ge36": [7.4, 8.48, 0.58], "O37": [3.23, 10.33, 4.32], "O38": [3.37, 3.57, 9.93], "O39": [3.03, 5.42, 2.92], "O40": [0.95, 1.52, 0.26], "O41": [9.11, 6.57, 8.31], "O42": [0.83, 5.72, 1.1], "O43": [0.9, 7.92, 10.92], "O44": [11.26, 3.22, 0.68], "O45": [4.82, 0.31, 2.57], "O46": [10.51, 10.1, 7.22], "O47": [8.13, 7.38, 10.91], "O48": [8.25, 8.95, 4.89], "O49": [11.92, 1.11, 2.44], "O50": [7.26, 4.5, 8.68], "O51": [7.61, 4.64, 5.91], "O52": [4.96, 4.43, 6.87], "O53": [0.27, 5.69, 3.72], "O54": [1.84, 3.76, 5.03], "O55": [7.19, -0.01, 9.24], "O56": [3.48, 6.52, 0.2], "O57": [4.59, 0.12, 8.04], "O58": [5.86, 2.55, 9.88], "O59": [3.05, 9.11, 1.33], "O60": [0.45, 8.76, 8.11], "O61": [2.81, 5.73, 8.04], "O62": [5.49, 0.42, 5.3], "O63": [8.57, 6.21, 3.86], "O64": [5.26, 9.51, 9.26], "O65": [1.95, 0.91, 4.52], "O66": [11.51, 1.82, 9.05], "O67": [6.77, 2.4, 2.94], "O68": [8.04, 8.41, 2.18], "O69": [6.19, 7.2, 5.11], "O70": [1.93, 1.17, 9.05], "O71": [0.47, 10.14, 4.3], "O72": [5.85, 9.59, 6.51], "O73": [3.6, 6.4, 5.4], "O74": [4.69, 7.49, 2.85], "O75": [10.52, 8.55, 9.69], "O76": [5.76, 5.04, 3.75], "O77": [10.76, 0.04, 0.12], "O78": [9.85, 3.79, 7.83], "O79": [0.74, 10.65, 0.89], "O80": [4.7, 2.92, 1.1], "O81": [6.48, 2.19, 7.13], "O82": [3.96, 0.72, 10.73], "O83": [5.35, 7.01, 7.78], "O84": [0.32, 8.25, 2.21], "O85": [8.77, 2.19, 9.74], "O86": [7.5, 10.12, -0.07], "O87": [5.73, 8.04, 0.39], "O88": [-0.04, 0.96, 6.87], "O89": [5.91, 9.89, 3.72], "O90": [9.18, 1.11, 2.51], "O91": [10.6, 8.24, 3.83], "O92": [9.54, 0.94, 7.18], "O93": [7.43, 1.29, 0.43], "O94": [7.95, 9.15, 8.67], "O95": [2.52, 10.31, 9.31], "O96": [3.27, 8.54, 7.31], "O97": [9.59, 4.95, 10.46], "O98": [1.19, 3.42, 7.83], "O99": [1.78, 10.89, 6.68], "O100": [1.07, 5.17, 9.96], "O101": [1.54, 3.29, 2.34], "O102": [10.51, 5.95, 1.6], "O103": [3.54, 2.09, 6.54], "O104": [10.4, 10.38, 2.26], "O105": [-0.26, 11.12, 9.6], "O106": [10.32, 11.2, 4.77], "O107": [8.61, 3.82, 1.36], "O108": [4.12, 2.75, 3.84]}}, "gap_in_hse06_ev": 5.19, "gap_in_r2scan_ev": 3.9, "levels": [{"charges": "0/−1", "above_valence_edge_in_hse06_ev": 5.26, "below_conduction_edge_in_hse06_ev": -0.07, "above_valence_edge_in_r2scan_ev": 4.2, "notes_on_hse06": ["Here it lies above the conduction edge, so charge −1 is at best metastable."]}, {"charges": "−1/−2", "above_valence_edge_in_hse06_ev": 4.88, "below_conduction_edge_in_hse06_ev": 0.32, "above_valence_edge_in_r2scan_ev": 3.94}, {"charges": "0/−2", "above_valence_edge_in_hse06_ev": 5.07, "below_conduction_edge_in_hse06_ev": 0.13, "above_valence_edge_in_r2scan_ev": 4.07}], "vertical_levels": [{"from_charge": "−1", "to_charge": "0", "above_valence_edge_in_hse06_ev": 2.54, "below_conduction_edge_in_hse06_ev": 2.66}, {"from_charge": "−1", "to_charge": "−2", "above_valence_edge_in_hse06_ev": 6.08, "below_conduction_edge_in_hse06_ev": -0.89, "notes_on_hse06": ["Here it lies within the conduction band."]}, {"from_charge": "−2", "to_charge": "−1", "above_valence_edge_in_hse06_ev": 3.36, "below_conduction_edge_in_hse06_ev": 1.84}], "u_by_charge_in_hse06_ev": {"−1": -0.39}, "states_in_hse06": [{"charge": "0", "unpaired_electrons": 0, "lowest_of_the_charges_tried_at_fermi_levels": "below 5.07 eV", "unpaired_electrons_tried_in_either_method": [0], "starts": {"HSE06": 1, "r²SCAN": 3}, "largest_force_ev_per_angstrom": 0.012}, {"charge": "−1", "unpaired_electrons": 1, "carriers": "bound", "correction_included_in_hse06_ev": 0.24, "atoms_with_most_spin": [{"atom": "Ge14", "spin": 0.52, "bonds": "O at 1.79, O at 1.79, O at 1.84 Å"}, {"atom": "O106", "spin": 0.12, "bonds": "Ge at 1.71, Ge at 1.84 Å"}, {"atom": "O91", "spin": 0.1, "bonds": "Ge at 1.73, Ge at 1.93 Å"}], "other_minima": [{"uncorrected_energy_over_this_in_hse06_ev": 0.24, "unpaired_electrons": 1}, {"uncorrected_energy_over_this_in_hse06_ev": 0.5, "unpaired_electrons": 1, "carriers": "some spread over the cell"}, {"uncorrected_energy_over_this_in_hse06_ev": 0.54, "unpaired_electrons": 1}, {"uncorrected_energy_over_this_in_hse06_ev": 0.57, "unpaired_electrons": 1}], "unpaired_electrons_tried_in_either_method": [1], "starts": {"HSE06": 6, "r²SCAN": 15}, "largest_force_ev_per_angstrom": 0.01, "relaxed_positions_of_atoms_that_moved_over_0.15_angstrom": {"Ge1": [4.19, 6.1, 3.87], "Ge3": [2.21, 4.48, 9.06], "Ge6": [8.96, 7.53, 3.27], "Ge10": [6.97, 5.63, 4.58], "Ge13": [1.41, 4.64, 3.52], "Ge14": [11.0, 9.86, 4.1], "Ge19": [5.09, 8.74, 7.58], "Ge20": [1.28, 6.23, 11.45], "Ge21": [6.72, 8.85, 4.88], "Ge26": [0.61, 1.98, 8.32], "Ge27": [-0.47, 6.76, 2.54], "Ge32": [10.84, -0.01, 6.58], "Ge34": [10.51, 0.11, 2.07], "Ge36": [7.31, 8.34, 0.42], "O39": [2.81, 5.5, 3.02], "O42": [0.51, 5.79, 1.29], "O46": [10.67, 10.2, 7.2], "O47": [8.06, 7.34, 10.7], "O48": [8.44, 8.66, 4.58], "O52": [4.86, 4.44, 7.01], "O53": [0.04, 5.66, 3.85], "O56": [3.29, 6.43, 0.38], "O61": [2.81, 5.87, 8.2], "O63": [8.4, 5.92, 3.66], "O64": [5.34, 9.53, 9.1], "O68": [7.94, 8.14, 2.0], "O72": [6.11, 9.51, 6.39], "O76": [5.55, 4.99, 3.8], "O77": [10.75, -0.11, 0.31], "O84": [0.59, 8.19, 2.38], "O86": [7.41, 10.01, -0.13], "O87": [5.65, 7.85, 0.3], "O88": [0.0, 1.14, 6.93], "O91": [10.69, 7.68, 3.3], "O94": [8.06, 9.25, 8.62], "O96": [3.38, 8.66, 7.18], "O98": [1.26, 3.55, 7.94], "O100": [1.03, 5.11, 10.16], "O102": [10.31, 5.91, 1.57], "O104": [10.34, 10.28, 2.49], "O106": [10.39, 11.44, 4.8]}}, {"charge": "−2", "unpaired_electrons": 0, "carriers": "bound", "lowest_of_the_charges_tried_at_fermi_levels": "above 5.07 eV", "correction_included_in_hse06_ev": 1.01, "trapped_pairs": [{"what": "a pair of electrons", "mainly_on": [{"atom": "Ge30", "share": 0.48, "bonds": "O at 1.88, O at 1.88, O at 1.88 Å"}, {"atom": "O44", "share": 0.13, "bonds": "Ge at 1.70, Ge at 1.88 Å"}]}], "unpaired_electrons_tried_in_either_method": [0], "starts": {"HSE06": 1, "r²SCAN": 47}, "largest_force_ev_per_angstrom": 0.017, "relaxed_positions_of_atoms_that_moved_over_0.15_angstrom": {"Ge3": [2.2, 4.5, 9.03], "Ge6": [9.25, 7.77, 3.3], "Ge7": [11.63, 9.43, 8.62], "Ge10": [7.14, 5.76, 4.49], "Ge11": [2.13, 9.62, 7.79], "Ge13": [1.45, 4.68, 3.49], "Ge14": [10.99, 9.94, 4.12], "Ge16": [0.04, 2.46, 1.55], "Ge19": [5.13, 8.71, 7.52], "Ge20": [1.3, 6.42, 11.34], "Ge21": [6.68, 8.92, 4.77], "Ge23": [0.01, 11.74, 0.01], "Ge24": [9.9, 2.14, 8.58], "Ge27": [-0.24, 6.96, 2.45], "Ge28": [1.59, 9.17, 1.12], "Ge30": [10.01, 4.47, 0.91], "Ge32": [10.82, -0.07, 6.7], "Ge34": [10.52, 0.09, 1.99], "Ge35": [7.96, 2.02, 1.78], "Ge36": [7.42, 8.35, 0.5], "O42": [0.39, 6.01, 1.09], "O43": [0.93, 8.13, 11.06], "O44": [10.97, 2.89, 0.55], "O45": [4.62, 0.32, 2.55], "O46": [10.74, 10.16, 7.32], "O48": [8.37, 8.91, 4.52], "O53": [0.17, 5.84, 3.76], "O54": [1.69, 3.76, 4.97], "O56": [3.29, 6.54, 0.35], "O57": [4.62, 0.28, 8.05], "O59": [3.34, 9.27, 1.16], "O60": [0.64, 8.79, 8.12], "O62": [5.35, 0.38, 5.26], "O64": [5.39, 9.44, 9.06], "O67": [6.7, 2.17, 3.0], "O68": [7.94, 8.23, 2.12], "O69": [6.25, 7.22, 4.95], "O71": [0.39, 10.22, 4.56], "O72": [6.05, 9.55, 6.3], "O75": [10.64, 8.42, 9.61], "O77": [10.83, -0.22, 0.27], "O79": [0.91, 10.74, 1.13], "O81": [6.46, 2.22, 6.97], "O83": [5.42, 7.0, 7.64], "O84": [0.95, 8.28, 2.48], "O86": [7.43, 10.0, -0.12], "O87": [5.77, 7.78, 0.31], "O88": [-0.03, 1.1, 6.94], "O89": [5.87, 9.93, 3.57], "O90": [9.07, 0.88, 2.5], "O91": [10.69, 8.25, 4.32], "O92": [9.55, 0.9, 7.38], "O93": [7.26, 1.08, 0.46], "O94": [8.13, 9.22, 8.65], "O95": [2.67, 10.36, 9.28], "O96": [3.4, 8.63, 7.16], "O97": [9.48, 4.85, 10.51], "O98": [1.19, 3.55, 7.97], "O99": [1.93, 10.99, 6.72], "O100": [1.06, 5.32, 10.04], "O101": [1.25, 3.47, 2.26], "O102": [10.46, 7.3, 1.99], "O104": [10.42, 10.29, 2.51], "O105": [-0.1, 11.0, 9.8], "O106": [10.26, 11.3, 4.95], "O107": [8.39, 3.56, 1.21]}}]}